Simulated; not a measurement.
{"material": "amorphous In₄₀Sn₂₉Ge₁₉Zn₁₂ oxide", "nominal_atomic_percent": {"Ge": 7.09, "In": 14.93, "O": 62.69, "Sn": 10.82, "Zn": 4.48}, "how_its_cells_were_made": "The learned potential PET-MAD-S 1.6 cooled 6 melts of about 99 atoms (starting temperature 3200 to 4100 K) at 69 to 90 K/ps, with its pressure corrected to DFT's, to 45% of their starting temperature, and then to 300 K in a few ps. VASP, in r²SCAN+rVV10 without spin, then relaxed each glass's atoms and volume at 0 K. Springs kept the hot anions from pairing. So fast a quench leaves more disorder than a real glass has, and the composition may really crystallise or unmix.", "cell": "Number 3 of 6. One cell's values scatter about the glass's.", "atoms_in_the_cell": {"Ge": 7, "In": 14, "O": 61, "Sn": 11, "Zn": 4}, "structure": {"method": "A learned potential's quench, last relaxed in r²SCAN+rVV10 by our DFT code.", "cubic_cell_side_angstrom": 10.816, "positions_angstrom": {"Ge": [[9.6, 1.32, 8.56], [3.13, 0.77, 4.06], [3.95, 2.73, 0.07], [7.04, 2.45, 4.88], [0.99, 3.14, 6.88], [6.42, 0.42, 0.49], [6.44, 0.54, 8.26]], "In": [[3.27, 10.66, 9.6], [6.11, 8.21, 8.63], [0.28, 9.48, 9.36], [6.74, 6.6, 3.46], [1.73, 9.78, 6.2], [4.87, 9.24, 2.22], [5.56, 10.05, 5.31], [4.11, 2.04, 6.58], [4.34, 5.26, 8.3], [8.31, 8.38, 1.08], [7.62, 3.67, 8.84], [6.95, 3.29, 1.65], [8.64, 10.7, 3.22], [1.42, 4.66, 9.93]], "O": [[8.23, 6.75, 4.92], [5.18, 8.11, 4.36], [6.09, 2.77, 3.47], [2.47, 6.39, 8.85], [2.47, 0.63, 2.38], [10.31, 0.57, 2.12], [2.68, 1.57, 10.56], [5.54, 6.83, 7.11], [1.47, 0.17, 4.58], [5.82, 5.07, 2.16], [6.07, 1.48, 5.97], [9.35, 2.8, 9.66], [4.72, 10.8, 3.53], [5.62, 2.17, 0.2], [4.83, 6.44, 10.06], [1.71, 10.36, 8.13], [3.17, 5.29, 6.53], [3.68, 0.02, 5.87], [3.5, 3.99, 9.75], [0.71, 3.4, 5.19], [0.22, 6.21, 5.51], [1.91, 6.13, 0.59], [8.08, 7.88, 7.62], [7.12, 4.42, 10.66], [5.99, 4.15, 7.59], [6.48, 9.9, 7.26], [7.62, 9.87, 4.89], [9.07, 3.45, 1.98], [5.72, 5.4, 4.91], [0.56, 3.39, 0.76], [1.93, 9.21, 10.63], [2.42, 2.48, 7.56], [8.47, 5.35, 7.92], [1.22, 8.32, 3.35], [0.73, 4.59, 7.9], [0.14, 5.99, 2.79], [7.13, 10.11, 1.79], [10.38, 9.07, 5.54], [3.54, 7.83, 1.57], [7.97, 3.81, 5.56], [6.29, 7.73, 1.73], [7.78, 1.67, 8.05], [3.53, 2.44, 4.55], [6.95, 10.52, 9.75], [4.82, 1.13, 8.45], [0.09, 7.6, 8.13], [4.81, 10.5, 0.55], [10.38, 2.08, 7.18], [3.49, 3.36, 1.65], [2.61, 7.86, 6.15], [3.29, 5.77, 3.72], [9.69, 8.38, 10.4], [8.3, 6.25, 1.69], [4.22, 8.83, 9.16], [10.43, 0.63, 10.03], [10.19, 5.52, 10.25], [9.31, 8.69, 2.9], [7.39, 7.28, 10.05], [9.48, 10.42, 7.94], [7.84, 1.49, 0.92], [8.53, 1.63, 4.36]], "Sn": [[9.83, 1.93, 0.69], [10.27, 7.47, 4.23], [9.25, 6.89, 9.04], [9.93, 5.12, 1.35], [6.31, 6.09, 0.5], [3.09, 7.58, 10.38], [4.12, 6.67, 5.38], [8.67, 9.36, 6.49], [7.17, 5.58, 6.38], [1.41, 6.41, 7.06], [2.08, 6.73, 2.49]], "Zn": [[1.87, 2.21, 1.61], [0.98, 10.2, 2.76], [4.3, 3.95, 3.36], [9.76, 2.97, 5.03]]}}, "density": {"method": "The volume that VASP's r²SCAN+rVV10 gave after the learned potential's quench.", "known_error": "It was 4% from the measured density (root mean square) in 45 oxide glasses and dense films.", "g_per_cm3": 6.12}, "thermal_conductivity": {"method": "Calculated by the harmonic theory of Allen and Feldman, in r²SCAN+rVV10 without spin, by our plane-wave PAW DFT code. That relaxed the cell's atoms again at its volume, to 0.003 eV/Å, and found its force constants by perturbation theory, at 500 eV and Γ. They were interpolated to 4×4×4 wavevectors, with the long-ranged forces of the Born charges. A mode's diffusivity sums its couplings to the others by the heat flux, and we gave that sum's delta function a Gaussian's standard deviation of 1.1 meV, which is four spacings of the lower half of the modes. The modes have Bose–Einstein statistics, and the structure is frozen at every temperature. Anharmonicity, the long free paths of sound waves, any electrons' heat and a film's interfaces are left out.", "known_error": "It usually reads low, and it failed its check on films. For about 55 bulk oxide glasses at room temperature, it gave a median 0.8 of the measured value, and 0.65 to 1.1 for eight in ten. About a quarter of those were measured as diffusivities, which we multiplied by our own heat capacities. For 19 oxide and nitride films the median was 0.8 too, but that range was 0.5 to 1.6, and it predicted the changes between one laboratory's films no better than assuming none. In–Zn and In–Ga–Zn oxides read 0.45 to 0.75, and no oxide of Hf or Zr could be checked. Other temperatures are nearly unchecked, and the cold values can be much lower still, as Si₃N₄'s was at 100 K.", "at_300_k_w_per_m_k": 0.729, "along_x_y_and_z_at_300_k_w_per_m_k": [0.731, 0.719, 0.737], "by_temperature_w_per_m_k": {"100 K": 0.414, "150 K": 0.54, "200 K": 0.626, "250 K": 0.687, "300 K": 0.729, "400 K": 0.782, "500 K": 0.811, "600 K": 0.828}}, "dielectric_response": {"method": "Perturbation theory in r²SCAN+rVV10 by our DFT code, on a shifted 2×2×2 mesh, with the ions' part from the harmonic modes at Γ. One soft mode can dominate that part in a cell.", "known_error": "These weren't themselves checked against measurements. In 356 oxide cells both constants were a median 2% above those of a method in VASP, whose static constant erred by about 25% against measured oxides. That one was 1.6 to 1.8 times too high for five of nine films with much La or Zr, and only 0.4 to 0.6 of the four highest measured constants, those of Nb₂O₅, SrTa₂O₆, LaLuO₃ and a bismuth borate.", "electronic_dielectric_constant": 4.01, "static_dielectric_constant": 12.7, "mean_born_charges_e": {"Ge": 3.46, "In": 3.28, "O": -2.02, "Sn": 4.0, "Zn": 2.23}}, "run_times": ["r²SCAN+rVV10 relaxation, perturbation theory with a field and Allen–Feldman sums in our DFT code (97 atoms): 678 s on 16 vCPUs (AMD EPYC)."]}